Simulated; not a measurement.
{"formula": "Ba2AgAs", "space_group": "Fm-3m", "property": "refractive index and optical absorption", "method": {"name": "r²SCAN+rVV10 by independent particles, moved to HSE06's gap, without excitons, local fields, phonons or spin–orbit coupling", "program": "dft", "known_error": "In our tests on 54 crystals with direct gaps over 1.2 eV, it missed the refractive index measured below the gap by 3% on average, while Abbe numbers were about a quarter too high, and absorption near the edge was often only half the measured."}, "notes": ["The onsets share the error of HSE06's gap. In our tests on 80 compounds of Cu or Ag, HSE06 missed the measured gap by 0.35 eV on average, and was usually too narrow.", "Coordinates of k are in the reciprocal axes of the conventional cell."], "caution": "Some of these results are doubtful; see the notes after them.", "structure": {"cell": {"a": 7.969}, "sites": [["Ba", "8c", 0.25, 0.25, 0.25], ["Ag", "4a", 0, 0, 0], ["As", "4b", 0.5, 0.5, 0.5]], "relaxed_in": "r²SCAN+rVV10", "starting_structure": "a calculated one from the Alexandria database"}, "values": {"refractive_index_at_long_wavelengths": 4.5, "electronic_permittivity": 20.2, "refractive_index_at_589_nm": 2.8, "abbe_number": null, "onset_of_direct_absorption_at_1_per_μm_eV": 0.83, "onset_above_band_gap_eV": 0.34, "onset_of_direct_absorption_at_10_per_μm_eV": 0.87, "direct_absorption_at_589_nm_per_μm": 29, "efficiency_of_an_ideal_solar_cell_0.5_μm_thick_by_direct_absorption_percent": 11.0}, "ground_state": {"method": "r²SCAN+rVV10", "program": "dft", "energy_above_hull_meV_per_atom": 79, "magnetic_order": "none"}, "notes_on_the_results": {"notes": ["Every transition is moved up by 0.12 eV, which makes the least direct gap 0.83 eV, as in HSE06. The band gap in HSE06 is 0.49 eV, and without phonons nothing is absorbed between the two.", "The transition across r²SCAN+rVV10's least direct gap, at a point near k = (0.46, 0, 0), is allowed: its Kane energy 2|p|²/m is 4.28 eV, as a mean over polarisations.", "Up to 8 eV, the mean ε₂, smoothed by 0.1 eV, has peaks of 31 at 1.2 eV, 20 at 2.8 eV, 7.8 at 5.7 eV and 4.0 at 7.1 eV.", "Light of 589 nm lies above the direct gap, so the index there is the real part of a complex one, which we haven't tested and which can change fast with the wavelength. The index rises by 1.3346 from 656 to 486 nm, for an Abbe number of 1.4, which doesn't count, since the crystal absorbs at or near those wavelengths.", "Sunlight (AM1.5G) offers 66.8 mA/cm² above the band gap of 0.49 eV, of which a film 500 nm thick on a mirror, with no reflection at its front, absorbs 52.8 by direct transitions. With only the radiative loss of a perfect absorber with that gap, a film's efficiency would be 11.0%.", "The remaining notes are on the crystal's structure and ground state.", "In r²SCAN+rVV10, a gap as narrow as this crystal's is often half the real one, or less."]}, "run_times": {"this_property": ["HSE06 single point with band energies (4 atoms, 5×5×5 k-mesh, bands at 5 k-points): 15 s on 16 vCPUs (AMD EPYC).", "r²SCAN+rVV10 single point with independent-particle optics, 2 runs (4 atoms, 7×7×7 k-mesh): 12 s (1 k-point for the optics, 18 empty bands) and 69 s (33 empty bands, k·p interpolation between the k-points) on 4 vCPUs (AMD EPYC).", "Together these used 9.4 vCPU-minutes."]}}